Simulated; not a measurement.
{"property": "capture of carriers at a defect's level", "host": "α-Al₂O₃", "formula": "Al2O3", "space_group": "R-3c", "defect": "P on a site of O", "symbol": "P_O", "level": "(+1/0)", "series": ["Capture at the levels of P_O in α-Al₂O₃", "Capture at the (+1/0) level of P_O in α-Al₂O₃, alone and with a neighbouring defect", "Capture at the (+1/0) level of defects on a site of O in α-Al₂O₃", "Capture at the (+1/0) level of P on an anion's site, in several hosts"], "method": "Every value is calculated by DFT, and not measured, in our plane-wave PAW DFT code. Each is under its method's name: the screened hybrid HSE06; DD-r²SCAN, which is r²SCAN with a share of 1/ε∞ = 0.322 of unscreened exact exchange; the middle-range hybrid HISS; or plain r²SCAN, whose gap is too narrow. The cell has 190 sites, on r²SCAN's lattice, with one mean-value k-point and smooth cutoffs centred on 510 eV (HSE06 and HISS) and 540 eV (DD-r²SCAN and r²SCAN). Each charge's start came from a search of many sites, shapes and spins in r²SCAN and HSE06. HSE06 relaxed those starts. To find two states that a downhill path joins, one charge's structure is then given the other charge and relaxed. Each method relaxed both states at those spins, and followed each along the line through the minima, with closed shells kept unpolarised. Lower electronic states were searched for at both minima's structures, and not at the other points. The points take a looser SCF tolerance than the default, which moved a test's energy by under 0.2 meV. Where the carrier leaves its orbital on the defect, the difference of the two curves is extended as a straight line. Levels have Kumagai and Oba's correction (Phys. Rev. B 89, 195205), and count from that method's own band edges. The ions beyond the cell are added, as a second vibration that a point charge displaces, to the relaxation energies, Huang–Rhys factors, light, barriers and cross-sections. Cross-sections follow Alkauskas, Yan and Van de Walle (Phys. Rev. B 90, 075202), on each method's anharmonic curves. All take HSE06's electron–phonon coupling with the bands within 26 meV of the edge, uncorrected for the cell's charge, and a point charge's Sommerfeld factor at HSE06's harmonic mean mass. That analysis is by our own code. There is no spin–orbit coupling, dispersion term, vibrational entropy or narrowing of the gap by vibrations.", "lab_check": {"result": "This kind missed most of the marks that were set before it was compared with measurements. Only its levels passed. The figures are HSE06's, mostly for Si, Ge and GaN, and no gate oxide or silicon nitride was checked.", "levels": "Passed in HSE06 and DD-r²SCAN, and missed in the other two. 55 of 57 were found, and missed by 0.13 eV on average (10% of the gap), and by up to 0.67. DD-r²SCAN's missed by 0.13, HISS's by 0.18 and r²SCAN's by 0.28. Differences within a host missed by 0.14 eV, which is 90% of their mean size, though those over 0.2 eV had the right sign in 93% of pairs. The only three in oxides (Ga₂O₃ and ZnO) were all about 0.4 eV too shallow (34 to 71% of their depth). HSE06's gaps of GaN and AlN are 8% too narrow, and the other hybrids' 5 to 16% too wide. Oxides' gaps may be further off.", "relaxation_energies": "Missed. 20 were too large by 0.17 eV on average (53% of the measured mean), as an offset and not a factor, and the other hybrids' were larger still. In GaN about 0.07 eV of that comes from how the measured ones are defined. Changes within a host were good to 28%, and those over 0.1 eV had the right sign in 96% of pairs. Ten phonon energies were 37% too low, largely as they leave out the ions beyond the cell.", "light": "Missed. All 16 energies were too low, by 0.45 eV on average (17%; DD-r²SCAN's missed by 12% and HISS's by 11%) and by up to 1.3 in ZnO, though changes over 0.2 eV within a host all had the right sign. Ten widths in GaN were within 11% on average, but their order was unreliable.", "cross_sections": "Missed badly. 30 of 44 got a value. The 16 that release under three times their relaxation energy were off by a median factor of 10, and by up to 10⁵. The other 14 were off by a median factor of about 6,000, and by up to 10¹⁰ or more, nearly all too low, as were all 7 at attractive centres.", "barriers": "Missed. The cross-sections' own had a value for only 11, which missed by 0.02 eV on average, or as much as their size. Of the 16 classical barriers on the curves, 8 were under 0.1 eV, and the rest were 0.12 to 2.3 eV. So a high barrier or a small cross-section here doesn't show that the real capture is slow."}, "known_error": "A random sample, of 69 levels of 25 defects, was repeated in HSE06 in a cell about twice as large, at one k-point. In gaps over 2 eV the levels moved by 0.3% of the gap on average, the relaxation energies by 1.5% of their mean and the barriers by 5% of theirs. In narrower gaps those were 1.3%, 7% and 27%, the last mostly in a few cases. Cross-sections typically moved under twofold, but at worst by over 10⁵ (in Ge). By the later, fuller set of those repeats, about one in nine distances between the minima, and one in seven Huang–Rhys factors, moved by 10% or more. Searching 26 crossings in all coordinates changed their barriers by about 20% of their mean, and lowered 5 by over 0.1 eV. In a small cell, VASP's HSE06 repeated 172 sums of the two relaxation energies to 0.3% of their mean in the wider gaps, and to 0.5% in the narrower. In one more it ended in another electronic state, and was 55% higher. A barrier that rests on an extended curve is rough. Searching 47 defects again, with three times the random moves, found a state that was over 0.1 eV lower at 5 of their 154 stable charges (3%), all in oxides.", "definitions": "Q is the mass-weighted distance along the straight line from the higher charge's minimum (x = 0) to the lower's (x = 1). A charge's relaxation energy is its energy at the other's structure above its own minimum. Its phonon energy is from the cell's curvature along Q about that minimum, and its Huang–Rhys factor counts the phonons in its relaxation. A barrier on the curves is the least classical energy at which the two states meet, with the carrier at its band's edge. Tunnelling or a crossing off the line can make a real activation energy far lower, and a repulsive centre's field adds to it. Marcus's is (released − λ)²/4λ, for the mean relaxation energy λ, where the two are within twofold. A capture is inverted if it releases more than the final charge's relaxation energy. Light's energies are vertical ones, between the level and that band's edge. They're given where they lie in the gap and both charges keep the carrier on the defect, and don't show that it glows. A width is at half height, for a Gaussian. It takes one vibration along the line for all those in the cell, and so is narrower than they would give wherever soft and stiff ones both take part. A cross-section is for direct capture by many phonons alone, into one final structure, and is the coefficient over √(3kT/m), with the density-of-states mass. It leaves out capture through excited or hydrogen-like states, other vibrations, Auger capture and light, so a real one can be far larger. The carrier is taken to be in its band, though many oxides trap holes by themselves. A host's atom between the sites, with an empty site beside it, has sometimes just swung aside by about 1 Å, with its bonds whole. A small v is a vacancy.", "notes_with_values_in_HSE06_unless_they_name_another_method": ["Some of these results are doubtful; see the notes after them."], "band_gap_eV": {"HSE06": 8.11, "DD-r²SCAN": 10.15, "HISS": 9.45, "r²SCAN": 7.15}, "level_above_valence_band_eV": {"HSE06": 3.67, "DD-r²SCAN": 4.62, "HISS": 4.29, "r²SCAN": 2.74}, "distance_between_the_minima_u½Å": {"HSE06": 3.79, "DD-r²SCAN": 3.86, "HISS": 3.86, "r²SCAN": 3.7}, "longest_move_of_an_atom_Å": {"HSE06": 0.6, "DD-r²SCAN": 0.61, "HISS": 0.61, "r²SCAN": 0.58}, "part_of_each_relaxation_energy_from_ions_beyond_the_cell_eV": 0.39, "states": [{"charge": 1, "net_spin_μB": 0, "structure_in_HSE06": "One P lies 0.40 Å from a 4-fold site of O, with 1 O at 1.81 Å and 4 Al at 2.13 to 2.35 Å. Of the host's other atoms, these have drawn apart: O–Al from 1.97 to 2.72 Å.", "relaxation_energy_eV": {"HSE06": 1.93, "DD-r²SCAN": 2.11, "HISS": 2.13, "r²SCAN": 1.7}, "phonon_energy_meV": {"HSE06": 62, "DD-r²SCAN": 64, "HISS": 65, "r²SCAN": 57}, "Huang_Rhys_factor": {"HSE06": 29.0, "DD-r²SCAN": 30.0, "HISS": 30.0, "r²SCAN": 26.0}}, {"charge": 0, "net_spin_μB": 1, "structure_in_HSE06": "One P lies on a 4-fold site of O, with 4 Al at 2.12 to 2.24 Å and 2 O at 2.73 Å.", "relaxation_energy_eV": {"HSE06": 3.17, "DD-r²SCAN": 3.43, "HISS": 3.45, "r²SCAN": 3.12}, "phonon_energy_meV": {"HSE06": 47, "DD-r²SCAN": 48, "HISS": 48, "r²SCAN": 47}, "Huang_Rhys_factor": {"HSE06": 63.0, "DD-r²SCAN": 67.0, "HISS": 67.0, "r²SCAN": 62.0}}], "electron_capture": {"reaction": "P_O(+1) + e⁻ → P_O(0)", "centre": "attractive", "energy_released_eV": {"HSE06": 4.44, "DD-r²SCAN": 5.53, "HISS": 5.15, "r²SCAN": 4.41}, "barrier_rests_on_an_extended_curve_in": "r²SCAN", "Marcus's_barrier_eV": {"HSE06": 0.35, "DD-r²SCAN": 0.69, "HISS": 0.5, "r²SCAN": 0.42}, "emitted_light_eV": {"HSE06": 1.27, "DD-r²SCAN": 2.11, "HISS": 1.7, "r²SCAN": 1.29}, "its_width_at_0_K_eV": {"HSE06": 0.81, "DD-r²SCAN": 0.84, "HISS": 0.84, "r²SCAN": 0.83}, "absorbed_light_that_frees_the_carrier_eV": {"HSE06": 6.37, "DD-r²SCAN": 7.64, "HISS": 7.29, "r²SCAN": 6.11}, "doubts_on_the_cross_section": "An attractive centre often captures much faster through its hydrogen-like states.", "direct_multiphonon_cross_section_at_300_K_cm²": {"HSE06": 2.5e-16, "DD-r²SCAN": 9.5e-20, "HISS": 7.8e-18, "r²SCAN": 3.6e-16}, "its_range_among_the_hybrids_in_decades": 3.4, "in_HSE06": {"coupling_eV_per_u½Å": 0.023, "coupling_taken_at": "P_O(0)", "Sommerfeld_factor_at_300_K": 10.0, "coefficient_at_300_K_cm³_per_s": 4.7e-09, "cross_section_cm²": {"150 K": 3.5e-16, "450 K": 2.8e-16}, "its_activation_energy_near_300_K_eV": 0.0}}, "hole_capture": {"reaction": "P_O(0) + h⁺ → P_O(+1)", "centre": "neutral", "energy_released_eV": {"HSE06": 3.67, "DD-r²SCAN": 4.62, "HISS": 4.29, "r²SCAN": 2.74}, "barrier_on_the_curves_eV": {"HSE06": "not found, as the level stops moving", "DD-r²SCAN": "not found, as the level stops moving", "HISS": "not found, as the level stops moving", "r²SCAN": "not found, as the level stops moving"}, "Marcus's_barrier_eV": {"HSE06": 0.12, "DD-r²SCAN": 0.31, "HISS": 0.2, "r²SCAN": 0.01}, "emitted_light_eV": {"HSE06": 1.75, "DD-r²SCAN": 2.51, "HISS": 2.16, "r²SCAN": 1.04}, "its_width_at_0_K_eV": {"HSE06": 0.55, "DD-r²SCAN": 0.56, "HISS": 0.56, "r²SCAN": 0.55}, "absorbed_light_that_frees_the_carrier_eV": {"HSE06": 6.85, "DD-r²SCAN": 8.04, "HISS": 7.75, "r²SCAN": 5.86}, "no_cross_section": "The curves give none."}, "agreement_between_methods": {"the_level_lies": {"in the gap's lower half": "HSE06, DD-r²SCAN, HISS and r²SCAN"}, "the_electron's_capture_is": {"inverted": "HSE06, DD-r²SCAN, HISS and r²SCAN"}, "the_hole's_capture_is": {"inverted": "HSE06, DD-r²SCAN, HISS and r²SCAN"}, "range_of_λ_among_the_hybrids_as_percent_of_its_mean": 9}, "atoms_in_HSE06": {"orbital_that_takes_the_carrier": "By Löwdin's projections at x = 0.4 and one k-point, which can make like atoms differ, it has 58% on P1 (mostly p) and 16% on O1 (mostly p), and 1% on the half of the atoms that is furthest from the defect.", "bonds_and_near_distances_that_change_most_Å_from_+1_to_0": ["O1–P1 1.809 → 2.757", "O1–Al6 2.716 → 1.983", "Al3–O2 2.283 → 2.144", "Al3–O3 1.817 → 1.951", "O1–Al5 2.093 → 1.973", "Al4–P1 2.348 → 2.237"], "columns": "atom | place at x = 0, in Å from the defect's middle | move to x = 1, in Å | moments at x = 0 and 1, in μB | Bader charges likewise", "nearest_atoms": ["P1 | 0.00 0.00 0.00 | 0.20 -0.15 0.28 | 0.00 0.55 | -0.88 -1.59", "O1 | -0.47 0.99 -1.44 | -0.12 0.39 -0.44 | 0.00 0.06 | -1.62 -1.71", "Al1 | -1.69 -0.15 1.29 | 0.01 0.01 -0.05 | 0.00 0.03 | 2.55 2.54", "Al2 | 1.12 -1.74 -0.70 | 0.03 -0.04 0.00 | 0.00 0.03 | 2.54 2.54", "Al3 | 1.41 1.27 -1.12 | -0.23 0.02 -0.01 | 0.00 0.05 | 2.56 2.55", "Al4 | 0.93 1.40 1.64 | 0.04 0.02 0.04 | 0.00 0.05 | 2.56 2.55", "O2 | 0.31 2.65 0.33 | 0.00 -0.02 -0.03 | 0.00 0.00 | -1.71 -1.72", "O3 | 2.61 1.34 0.24 | -0.05 -0.01 0.00 | 0.00 0.00 | -1.73 -1.72", "Al5 | -1.33 2.64 -0.47 | 0.00 -0.01 -0.06 | 0.00 0.01 | 2.59 2.59", "O4 | 1.88 -0.07 2.36 | 0.05 0.00 0.07 | 0.00 0.06 | -1.71 -1.71", "Al6 | -1.41 2.74 -3.29 | 0.06 -0.10 0.09 | 0.00 0.01 | 2.58 2.59"]}, "curves_in_HSE06": {"columns": "x | Q in u½Å | the cell's energy in eV above its own minimum, of P_O(+1) | of P_O(0). Brackets mark a point that the curve leaves out, as one charge's electrons are changing their state there or before it, and a dash one that wasn't obtained.", "points": ["-0.44 | -1.68 | 2.681 | –", "-0.36 | -1.36 | 1.461 | (5.624)", "-0.26 | -0.98 | 0.625 | 4.564", "-0.20 | -0.76 | 0.331 | 4.071", "0.00 | 0.00 | 0.000 | 2.778", "0.20 | 0.76 | 0.167 | 1.781", "0.60 | 2.27 | 0.841 | 0.475", "0.80 | 3.03 | 1.174 | 0.129", "1.00 | 3.79 | 1.532 | 0.000", "1.21 | 4.60 | 2.071 | 0.192", "1.37 | 5.18 | 2.696 | 0.649", "1.51 | 5.73 | 3.622 | 1.461", "1.64 | 6.23 | 4.908 | 2.674"]}, "host_crystal": {"primitive_cell_Å": ["-4.7596 0.0000 0.0000", "2.3798 -4.1219 0.0000", "-2.3798 1.3740 4.3321"], "supercell_matrix": [[-2, -3, -1], [0, 2, -1], [3, 0, -1]], "nearest_image_Å": 12.7, "means_over_directions_in_r²SCAN": {"optical_permittivity": 3.1, "static_permittivity": 10.1, "mean_longitudinal_optical_phonon_meV": 108}, "masses_of_one_band_and_valley_in_HSE06": {"electron": {"density_of_states": 0.38, "harmonic_mean": 0.38}, "hole": {"density_of_states": 2.1, "harmonic_mean": 0.9}}}, "notes_on_the_results": {"notes_with_values_in_HSE06_unless_they_name_another_method": ["At the other charge's structure P_O(+1) has a lower electronic state than the one whose values are given: by 0.10 eV in HSE06 (net spin 0 μB), 0.23 eV in DD-r²SCAN (net spin 0 μB), 0.14 eV in HISS (net spin 0 μB) and 0.14 eV in r²SCAN (net spin 0 μB).", "In HSE06, DD-r²SCAN, HISS and r²SCAN the level stops moving along the line before it reaches the valence band. An excited state, which an extended curve may follow, or other motions could still take it there, so this doesn't show that holes are captured slowly.", "In DD-r²SCAN and HISS an atom moves by over 0.6 Å, so one straight vibration describes the change only roughly."]}, "run_times": ["HSE06 relaxation and search for lower electronic states in our DFT code, 3 runs (190 atoms): 18 to 24 s each on one H100.", "HSE06 in our DFT code: both charges' relaxations, the points of both curves, and the searches for lower electronic states (190 atoms): 214 s on one H100.", "HSE06 relaxation of the perfect supercell, and band edges in the primitive cell, in our DFT code (190 atoms): 22 s on one H200.", "HSE06 electron–phonon couplings with the band edges in our DFT code (190 atoms): 107 s on one H100.", "DD-r²SCAN in our DFT code: both charges' relaxations, the points of both curves, and the searches for lower electronic states (190 atoms): 241 s on one H100.", "DD-r²SCAN relaxation of the perfect supercell, and band edges in the primitive cell, in our DFT code (190 atoms): 14 s on one H200.", "HISS in our DFT code: both charges' relaxations, the points of both curves, and the searches for lower electronic states (190 atoms): 225 s on one H100.", "HISS relaxation of the perfect supercell, and band edges in the primitive cell, in our DFT code (190 atoms): 28 s on one H200.", "r²SCAN in our DFT code: both charges' relaxations, the points of both curves, and the searches for lower electronic states (190 atoms): 387 s on 32 vCPUs (AMD EPYC).", "r²SCAN relaxation of the perfect supercell, and band edges in the primitive cell, in our DFT code (190 atoms): 12 s on 32 vCPUs (AMD EPYC)."]}